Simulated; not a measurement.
{"formula": "C13H13F2NO5", "space_group": "P-1", "property": "refractive index and optical absorption", "method": {"name": "r²SCAN+rVV10 by independent particles, moved to HSE06's gap, without excitons, local fields, phonons or spin–orbit coupling", "program": "dft", "known_error": "In our tests on three crystals of molecules or rare-gas atoms the refractive index was 6 to 9% too high, partly because their relaxed cells are denser than the measured ones."}, "notes": ["Local fields, which are strong in a molecule or a molecular ion, would lower the index most along its bonds, and can halve the birefringence, though they hardly changed a carbonate's.", "The onsets rest on HSE06's gap, which is too narrow in such crystals, and leave out excitons, which lower a real edge and so take back much of that error, or reverse it. In our two tests, that gap lay 0.3 and 0.4 eV above the measured edge of absorption.", "Coordinates of k are in the reciprocal axes of the conventional cell.", "The remaining notes are on the crystal's structure and ground state.", "In a crystal of molecules, the gap in r²SCAN+rVV10 was typically 35 to 45% narrower than by G₀W₀ in our tests."], "values": {"refractive_index_at_long_wavelengths": 1.74, "electronic_permittivity": 3.04, "refractive_index_at_589_nm": 1.82, "refractive_index_at_589_nm_by_polarisation": {"at 43° from c": 1.54, "at 36° from a": 1.83, "at 42° from b": 2.05}, "birefringence_at_long_wavelengths": 0.378, "birefringence_at_589_nm": 0.512, "abbe_number": 11, "onset_of_direct_absorption_at_1_per_μm_eV": 3.33, "onset_above_band_gap_eV": 0.09, "onset_of_direct_absorption_at_10_per_μm_eV": 3.34, "direct_absorption_at_589_nm_per_μm": 0, "efficiency_of_an_ideal_solar_cell_0.5_μm_thick_by_direct_absorption_percent": 1.9}, "structure": {"cell": {"a": 5.385, "b": 9.427, "c": 12.201, "alpha": 81.59, "beta": 81.2, "gamma": 83.25}, "sites": [["C", "2i", 0.0008, 0.4046, 0.3891], ["C", "2i", 0.0531, 0.0559, 0.7948], ["C", "2i", 0.0297, 0.9671, 0.3142], ["C", "2i", 0.1, 0.7686, 0.4533], ["C", "2i", 0.1154, 0.7848, 0.8606], ["C", "2i", 0.1425, 0.1623, 0.5241], ["C", "2i", 0.1744, 0.6463, 0.5211], ["C", "2i", 0.224, 0.9323, 0.8444], ["C", "2i", 0.2373, 0.8517, 0.353], ["C", "2i", 0.2401, 0.3368, 0.0514], ["C", "2i", 0.2442, 0.3367, 0.3674], ["C", "2i", 0.318, 0.2125, 0.4354], ["C", "2i", 0.3979, 0.3364, 0.9386], ["H", "2i", 0.0851, 0.0757, 0.3099], ["H", "2i", 0.1147, 0.9321, 0.1432], ["H", "2i", 0.1051, 0.4319, 0.0575], ["H", "2i", 0.1472, 0.1548, 0.7838], ["H", "2i", 0.3159, 0.784, 0.2883], ["H", "2i", 0.2793, 0.3485, 0.8723], ["H", "2i", 0.361, 0.5908, 0.5059], ["H", "2i", 0.3535, 0.3267, 0.1195], ["H", "2i", 0.3755, 0.3815, 0.2985], ["H", "2i", 0.393, 0.9013, 0.375], ["H", "2i", 0.5048, 0.1569, 0.4198], ["H", "2i", 0.4774, 0.7632, 0.0649], ["H", "2i", 0.5142, 0.4264, 0.9222], ["O", "2i", 0.0821, 0.5792, 0.2388], ["O", "2i", 0.0995, 0.2097, 0.0712], ["O", "2i", 0.1874, 0.0429, 0.5964], ["O", "2i", 0.2154, 0.684, 0.8141], ["O", "2i", 0.287, 0.4059, 0.6616], ["N", "2i", 0.0724, 0.4665, 0.6824], ["F", "2i", 0.2714, 0.96, 0.9459], ["F", "2i", 0.4537, 0.9184, 0.78]], "relaxed_in": "r²SCAN+rVV10", "starting_structure": "a measured one from the Crystallography Open Database"}, "ground_state": {"method": "r²SCAN+rVV10", "program": "dft", "energy_above_hull_meV_per_atom": 336, "magnetic_order": "none"}, "notes_on_the_results": {"notes": ["Every transition is moved up by 0.79 eV, which makes the least direct gap 3.33 eV, as in HSE06. The band gap in HSE06 is 3.23 eV, and without phonons nothing is absorbed between the two.", "The transition across r²SCAN+rVV10's least direct gap, at a point near k = (−0.38, 0.26, 0.04), is weak: its Kane energy 2|p|²/m is 0.18 eV, as a mean over polarisations. The first transition at that point whose mean Kane energy is 1 eV or more lies 1.94 eV higher. But absorption is strong just above that gap, so the transition across the least direct gap doesn't describe the edge.", "Some polarisation reaches 1 per μm at 3.33 eV, and at 5.11 eV all of them do, a spread of 1.78 eV. The first polarisation lies at 36° from b and the last at 39° from b, 72° apart. In between, the strongest absorption falls back to 0.00 per μm, at 3.93 eV.", "Up to 10 eV, the mean ε₂, smoothed by 0.1 eV, has 7 peaks, of which the lowest in energy and the most prominent are 4.5 at 3.6 eV, 2.9 at 5.3 eV, 1.4 at 6.3 eV and 1.5 at 7.2 eV.", "The remaining notes are on the crystal's structure and ground state.", "Its volume ends 6% smaller than in the measured structure from which it began. The calculation leaves out thermal and zero-point expansion."]}, "run_times": {"this_property": ["HSE06 single point with band energies (68 atoms, 20 k-points, bands at 7 k-points): 37 s on 32 vCPUs (AMD EPYC).", "r²SCAN+rVV10 single point with independent-particle optics (68 atoms, 30 k-points, 268 bands, k·p interpolation between the k-points): 91 s on 16 vCPUs (Intel Xeon).", "r²SCAN+rVV10 single point with independent-particle optics (68 atoms, 30 k-points, 1 k-point for the optics, 92 empty bands): 36 s on 16 vCPUs (AMD EPYC).", "Together these used 54 vCPU-minutes."]}}